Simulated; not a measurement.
{"formula": "SmMnSbO", "space_group": "P4/nmm", "property": "dielectric response", "method": {"name": "r²SCAN finite displacements for the vibrations and the Born charges, by forces and Berry phases, and PBEsol+U (U = 3.9 eV on Mn) perturbation theory for the electronic permittivity, at 0 K, in its magnetic order", "program": "our DFT code", "known_error": "In our tests on magnetic insulators, nearly all with a U, PBEsol's electronic permittivity on its own structures was typically 17% above the measured one (17 crystals, whose mean errors ran from 5 to 40%), and in CrN, where it stood in as it does here, both permittivities were about 35% above those of one measured film, but no tested crystal had 4f in the core."}, "notes": ["The indices and the reflectance, at normal incidence, hold well below the gap and above the vibrations, and the polarisability is by Clausius and Mossotti's relation. A single permittivity is a mean over directions, and the single index and the reflectance follow from the mean electronic permittivity. The principal indices are listed lowest first, and the birefringence is their spread.", "Tensors have x along a and y in the plane of a and b, and a Born tensor is that of the atom at its site's listed position, with a row for each direction of the field.", "The listed frequencies are harmonic, at Γ and transverse, with each degenerate set given once. Stability away from Γ wasn't calculated.", "The values leave out spin–orbit coupling.", "The remaining notes are on the crystal's structure and ground state.", "Sm is calculated as trivalent, with its 4f electrons held in the core, so their moment and levels are left out. Its PAW file is pslibrary's, regenerated with an added f projector that was set by agreement with VASP.", "Sm's empty 4f level may really lie below the conduction band, and narrow the gap.", "The ground state's values with spin–orbit coupling are our DFT code's without it, plus the changes that VASP finds in r²SCAN, since our DFT code can't add it with our PAW files that hold 4f electrons in the core.", "r²SCAN can choose the wrong magnetic order, or give one to a crystal that really has none."], "caution": "Some of these results are doubtful; see the notes after them.", "values": {"static_permittivity": 21.1, "electronic_permittivity": 10.4, "ionic_permittivity": 10.7, "refractive_index": 3.23, "principal_refractive_indices": [2.956, 3.354, 3.354], "birefringence": 0.398, "reflectance_below_the_gap": 0.278, "electronic_polarisability_Å3_per_formula_unit": 14.7, "static_permittivity_tensor": [[22.3, 0, 0], [0, 22.3, 0], [0, 0, 18.9]], "electronic_permittivity_tensor": [[11.2, 0, 0], [0, 11.2, 0], [0, 0, 8.74]], "born_charges_e": [{"site": "Sm", "mean": 4.81, "tensor": [[4.59, 0, 0], [0, 4.59, 0], [0, 0, 5.24]]}, {"site": "Mn", "mean": 0.77, "tensor": [[0.96, 0, 0], [0, 0.96, 0], [0, 0, 0.39]]}, {"site": "Sb", "mean": -2.11, "tensor": [[-2.34, 0, 0], [0, -2.34, 0], [0, 0, -1.63]]}, {"site": "O", "mean": -3.47, "tensor": [[-3.2, 0, 0], [0, -3.2, 0], [0, 0, -4.0]]}], "infrared_active_frequencies_cm-1": [55, 78, 185, 233, 327, 416], "permittivity_that_each_adds": [3.78, 1.89, 0.72, 0.21, 2.83, 1.28], "other_optical_frequencies_cm-1": [85, 122, 143, 168, 169, 205, 346, 451], "highest_polar_longitudinal_frequency_cm-1": 502}, "structure": {"origin_choice": 2, "cell": {"a": 4.135, "c": 9.51}, "sites": [["Sm", "2c", 0.25, 0.25, 0.3866], ["Mn", "2a", 0.75, 0.25, 0], ["Sb", "2c", 0.25, 0.25, 0.8154], ["O", "2b", 0.75, 0.25, 0.5]], "relaxed_in": "r²SCAN", "starting_structure": "a calculated one from the Materials Project"}, "ground_state": {"method": "r²SCAN", "program": "our DFT code", "energy_above_hull_meV_per_atom": 0, "magnetic_order_without_4f_moments": "antiferromagnetic"}, "notes_on_the_results": {"notes": ["Perturbation theory here doesn't take r²SCAN with spin, so the electronic permittivity is PBEsol+U's, on the same structure. HSE06 gave no electronic permittivity. The response to a field didn't converge with the k-points of our usual mesh, and no finer one was run. So PBEsol stood in for HSE06, with a U of 3.9 eV on Mn. In our tests PBEsol+U's value was 8 to 34% above HSE06's in seven magnets, and 81% in one with a narrow gap, so it doesn't compare well with another crystal's in HSE06.", "Of the 10.7 that the ions add to the mean permittivity, 3.78 comes from the vibration at 55 cm⁻¹ (kinetic energy 48% Sm, 29% Sb and 19% Mn), 2.83 from that at 327 cm⁻¹ (92% O) and 1.89 from that at 78 cm⁻¹ (50% Sm, 33% Sb and 15% Mn). The polar vibrations' mean frequency, weighted by what each adds and taken over inverse squares, is 81 cm⁻¹.", "The lowest optical vibration's kinetic energy is 48% Sm, 29% Sb and 19% Mn, and the highest one's 100% O.", "With so narrow a gap the electronic permittivity can be far off.", "Whether it has a gap depends on its magnetic state, since it is a metal in at least one other that was tried.", "The structure's symmetry forbids piezoelectricity.", "For comparison, the crystal was relaxed again and calculated wholly in PBEsol, with a U of 3.9 eV on Mn. Its volume there is 0.1% smaller. Its gap on the k-mesh is then 0.58 eV. That gives a mean electronic permittivity of 10.65 and a static one of 21.8, with the lowest vibration at 56 cm⁻¹. That relaxation, and any run in PBEsol with phonons or Berry phases, count in this record's times, but not in its values.", "The remaining notes are on the crystal's structure and ground state.", "Without a U, the gap in r²SCAN of a compound with moments on an open d shell can be several times too narrow."]}, "run_times": {"this_property": ["Our DFT code, r²SCAN finite-difference Γ-point phonons with their ground state (8 atoms, 128 k-points, spin-polarised): 2.3 min on 16 vCPUs (Intel Xeon).", "Our DFT code, r²SCAN single point with Berry-phase polarisation, 7 runs (8 atoms, 324 k-points, spin-polarised): 44 to 89 s each on 4 vCPUs (Intel Xeon), summing to 8.3 min.", "Our DFT code, r²SCAN single point with Berry-phase polarisation, 4 runs (8 atoms, 324 k-points, spin-polarised): 29 to 52 s each on 16 vCPUs (Intel Xeon), summing to 2.4 min.", "Our DFT code, HSE06 single point (8 atoms, 64 k-points, spin-polarised): 2.3 min on 16 vCPUs (Intel Xeon).", "Our DFT code, HSE06 DFPT permittivity and Born charges with their ground state (8 atoms, 64 k-points, spin-polarised): 8.0 min on 32 vCPUs (Intel Xeon).", "Our DFT code, PBEsol+U single point, 3 runs (8 atoms, spin-polarised): from 15 s (64 k-points) to 44 s (256 k-points) on 4 vCPUs, summing to 1.7 min.", "Our DFT code, PBEsol+U single point with band energies, 4 runs (8 atoms, 256 k-points, spin-polarised): from 36 s (bands at 20 k-points) to 65 s (bands at 92 k-points) on 4 vCPUs (Intel Xeon), summing to 3.5 min.", "Our DFT code, PBEsol+U DFPT permittivity and Born charges with their ground state (8 atoms, 128 k-points, 128-point k-mesh for the field's response in a reduced basis, 1,344-point k-mesh for the sum of the electric susceptibility, spin-polarised): 4.1 min on 16 vCPUs (Intel Xeon).", "Our DFT code, PBEsol+U relaxation (8 atoms, 100 k-points, spin-polarised, 7 steps): 98 s on 4 vCPUs (Intel Xeon).", "Our DFT code, PBEsol+U DFPT Γ-point phonons, permittivity and Born charges with their ground state (8 atoms, 128 k-points, 128-point k-mesh for the field's response in a reduced basis, 1,344-point k-mesh for the sum of the electric susceptibility, spin-polarised): 6.0 min on 16 vCPUs (Intel Xeon).", "Together these used 9.8 vCPU-hours."]}}